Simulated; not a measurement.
{"formula": "InSbTe3", "space_group": "Pnma", "property": "refractive index and optical absorption", "method": {"name": "r²SCAN+rVV10 by independent particles, moved to HSE06's gap, without excitons, local fields, phonons or spin–orbit coupling", "program": "dft", "known_error": "In our tests on 54 crystals with direct gaps over 1.2 eV, it missed the refractive index measured below the gap by 3% on average, while Abbe numbers were about a quarter too high, and absorption near the edge was often only half the measured."}, "notes": ["Local fields would lower the index and the absorption most for light polarised perpendicular to its layers. In our tests on four layered semiconductors, that index less the one within the layers was 0.2 to 0.6 too high, so a large birefringence may be half the real one, and a small one many times too small or of the wrong sign. If p, d or f levels of Sb and Te form a band edge, spin–orbit coupling mixes them, which can brighten a weak or forbidden transition, though not one that parity forbids.", "Coordinates of k are in the reciprocal axes of the conventional cell.", "The remaining notes are on the crystal's structure and ground state.", "Without spin–orbit coupling, a narrow gap in r²SCAN+rVV10 of a compound of Sb, Te, Hg or Tl can be too wide as well as too narrow."], "caution": "Some of these results are doubtful; see the notes after them.", "structure": {"cell": {"a": 10.872, "b": 4.399, "c": 14.585}, "sites": [["In", "4c", 0.1014, 0.25, 0.0734], ["Sb", "4c", 0.0293, 0.25, 0.6233], ["Te", "4c", 0.0568, 0.25, 0.8817], ["Te", "4c", 0.1469, 0.25, 0.4532], ["Te", "4c", 0.2929, 0.25, 0.1949]], "relaxed_in": "r²SCAN+rVV10", "starting_structure": "a guess, made by putting other elements into another crystal's structure, and relaxing or resizing it with learned potentials"}, "values": {"refractive_index_at_long_wavelengths": 3.77, "electronic_permittivity": 14.2, "refractive_index_at_589_nm": 4.91, "refractive_index_at_589_nm_by_polarisation": {"along a": 4.54, "along b": 5.66, "along c": 4.46}, "birefringence_at_long_wavelengths": 0.317, "birefringence_at_589_nm": 1.195, "abbe_number": null, "onset_of_direct_absorption_at_1_per_μm_eV": 1.21, "onset_above_band_gap_eV": 0.31, "onset_of_direct_absorption_at_10_per_μm_eV": 1.63, "direct_absorption_at_589_nm_per_μm": 26, "efficiency_of_an_ideal_solar_cell_0.5_μm_thick_by_direct_absorption_percent": 21.8}, "ground_state": {"method": "r²SCAN+rVV10", "program": "dft", "energy_above_hull_meV_per_atom": 36, "magnetic_order": "none"}, "notes_on_the_results": {"notes": ["Every transition is moved up by 0.32 eV, which makes the least direct gap 1.21 eV, as in HSE06. The band gap in HSE06 is 0.90 eV, and without phonons nothing is absorbed between the two.", "The transition across r²SCAN+rVV10's least direct gap, at a point near k = (0, 0.14, 0.25), is weak: its Kane energy 2|p|²/m is 0.69 eV, as a mean over polarisations (0.00 along a, 2.0 along b and 0.04 along c). The first transition at that point whose mean Kane energy is 1 eV or more lies 0.63 eV higher.", "The polarisations' onsets lie close together: their spread, from where one reaches 1 per μm to where all do, is 0.05 eV.", "Up to 8 eV, the mean ε₂, smoothed by 0.1 eV, has a peak of 23 at 3.3 eV.", "Light of 589 nm lies above the direct gap, so the index there is the real part of a complex one, which we haven't tested and which can change fast with the wavelength. The mean index doesn't rise from 656 nm to 486, where it is 4.68 and 4.39, so it has no Abbe number.", "Sunlight (AM1.5G) offers 52.1 mA/cm² above the band gap of 0.90 eV, of which a film 500 nm thick on a mirror, with no reflection at its front, absorbs 39.1 by direct transitions. With only the radiative loss of a perfect absorber with that gap, a film's efficiency would be 21.8%.", "Spin–orbit coupling, which is left out, narrows the least direct gap by 0.14 eV, and may move the onsets by as much.", "The onsets share the error of HSE06's gap. In our tests on 27 semiconductors to which it gave under 1 eV, HSE06 missed the measured gap by 0.2 eV on average."]}, "run_times": {"this_property": ["HSE06 single point with band energies (20 atoms, 12 k-points, bands at 4 k-points): 37 s on 32 vCPUs (AMD EPYC).", "r²SCAN+rVV10 single point with independent-particle optics (20 atoms, 48 k-points, 24-point k-mesh for the optics, 271 bands, k·p interpolation between the k-points): 66 s on 16 vCPUs (AMD EPYC).", "r²SCAN+rVV10 single point with independent-particle optics (20 atoms, 48 k-points, 1 k-point for the optics, 34 empty bands): 30 s on 16 vCPUs (AMD EPYC).", "Together these used 45 vCPU-minutes."]}}